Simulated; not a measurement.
{"formula": "RbBa(BF4)F2", "space_group": "P1", "property": "spin–orbit splittings at the band edges", "method": {"name": "r²SCAN with spin–orbit coupling", "program": "dft", "known_error": "In our tests on 11 semiconductors with no atom heavier than tellurium, r²SCAN's split-off energies were typically 5% under the measured ones (in Carrier and Wei, arXiv:cond-mat/0403409), while its gaps are usually too narrow, and its spin splittings have had only one test against measurement (Sakano et al., arXiv:1205.3005)."}, "notes": ["The bands, and so the gap, were made self-consistent with spin–orbit coupling, with no atom moved.", "Coordinates of k are in the reciprocal axes of the conventional cell.", "The remaining notes are on the crystal's structure and ground state.", "The gap of a halide in r²SCAN is typically 25 to 35% too narrow, by our tests."], "caution": "The crystal's structure or ground state is in some doubt; see the notes after the results.", "structure": {"cell": {"a": 4.572, "b": 4.49, "c": 7.722, "alpha": 105.84, "beta": 106.56, "gamma": 91.04}, "sites": [["Rb", "1a", 0, 0, 0], ["Ba", "1a", 0.3163, 0.3163, 0.6161], ["B", "1a", 0.6939, 0.5978, 0.3032], ["F", "1a", 0.3851, 0.898, 0.781], ["F", "1a", 0.6771, 0.2893, 0.3157], ["F", "1a", 0.5017, 0.608, 0.1306], ["F", "1a", 0.6164, 0.7902, 0.4552], ["F", "1a", 0.889, 0.3966, 0.7713], ["F", "1a", 1.0008, 0.6861, 0.3199]], "relaxed_in": "r²SCAN", "starting_structure": "a calculated one from the Alexandria database"}, "values": {"r²SCAN_gap_without_the_coupling_eV": 7.23, "r²SCAN_gap_with_the_coupling_eV": 7.23, "valence_top_at": "zone-boundary point k = (0.5, 0.5, −0.5)", "conduction_bottom_at": "Γ", "valence_spin_splitting_meV": 0, "valence_spin_splitting_coefficient_α_eV_Å": "under 0.05", "conduction_spin_splitting_meV": 0, "conduction_spin_splitting_coefficient_α_eV_Å": "under 0.05"}, "ground_state": {"method": "r²SCAN", "program": "dft", "energy_above_hull_meV_per_atom": 66, "magnetic_order": "none"}, "notes_on_the_results": {"notes": ["Without the coupling, the valence edge at the zone-boundary point k = (0.5, 0.5, −0.5) has three levels within 189 meV. With it, the second pair of levels there lies 162 meV lower than the first, and the third 201 meV lower. The closest fit to one threefold level has a split-off energy of 48 meV. That doesn't count as a value, since unrelated levels can fit so small an energy by chance.", "Without the coupling, the conduction edge isn't a threefold level that lies clear of the other bands, so it gets no split-off energy.", "Spins at the valence edge: the band's two branches lie within 1 meV of each other. Near the zone-boundary point k = (0.5, 0.5, −0.5) they have no splitting that is linear in k, or one with a coefficient under 0.05 eV Å. The fit gives about 0.010, which is too small to be resolved here.", "Spins at the conduction edge: the band's two branches lie within 1 meV of each other. Near Γ they have no splitting that is linear in k, or one with a coefficient under 0.05 eV Å. The fit gives about 0.026, which is too small to be resolved here.", "The remaining notes are on the crystal's structure and ground state.", "The crystal's relaxation moved far from the starting structure."]}, "run_times": {"this_property": ["r²SCAN+SOC single point with band energies (9 atoms, 72 k-points, with a search for the band edges over many further k-points): 31 s on 16 vCPUs (Intel Xeon)."]}}